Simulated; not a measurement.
{"material": "amorphous SiO₂/largely crystalline HfO₂ with an oxide layer of 75% Ti and 25% Sn", "family": "dipole layers between amorphous silica and largely crystalline hafnia", "design": {"dopant": "Sn", "codopant": "Ti", "share": 75}, "added_cations_1e14_per_cm2": {"Sn": 1.81, "Ti": 5.44}, "method": "Learned potentials made this structure. NEP89 quenched the two films, and PET-MAD relaxed them, and then, with every mass set to 25 u, melted the middle of the stack at 5000 K, held it at 3200 K for 4.5 ps, cooled it to 1400 K in 9 ps and then to 100 K, and relaxed it. r²SCAN at 500 eV (PAW, Γ point, dipole correction) then relaxed it for up to 12 steps, towards 0.12 eV/Å. Atoms tagged 0 stayed where the potentials put them, and those tagged 2 moved as one body. The undoped stacks' and crystalline oxides' values were calculated beforehand in the DFT code, with the same PAW files. A threshold shift is the vacuum step of a blank, which is the same stack with a layer of HfO₂, less this stack's.", "check_against_measurements": "This method missed its check: for six elements, differences between mean shifts were 0.32 V off, where 0.25 was allowed and predicting no change gives 0.44. That supports a large change's direction, and not its size. The other quantities are unchecked. No measured shift was compared for Sn. Measured with Ti alone, in other stacks: about +0.25 V for 1 nm of its oxide (Maeng et al., Applied Physics Letters 96, 082905, 2010).", "limits": "There is no silicon channel, gate metal or fixed charge, and the layer was put at the interface by hand. The potentials have no explicit long-range electrostatics. PET-MAD's energies favour large dipoles more than r²SCAN's do, so it probably exaggerates differences between layers. The slab's free faces can set its gap. The melt's height is fixed by an assumed volume for each oxide, which the added thickness mostly repeats.", "note": "This is one small glass. Its step scatters from glass to glass by 0.6 to 1.2 V, depending on the layer, so only the mean of many is a prediction. A state's shares are as the DFT code divides it among the atoms, and another division would give other shares.", "zero_of_the_shifts": "The blank only adds HfO₂ to HfO₂, which should shift nothing, yet its vacuum step lies 0.26 ± 0.05 V from that of the stack with no layer, for an unknown cause. So the zero of these shifts is unsure by about that much, and those from the blank were mostly more negative than the measured ones. This layer's mean shift is negative from the blank and positive from the stack with no layer, so the calculation doesn't show which way it moves a threshold.", "threshold_shift_of_all_cells_V": {"mean": -0.15, "standard_error": 0.065, "cells": 123, "mean_from_the_stack_with_no_layer": 0.126}, "r2SCAN": {"vacuum_step_hafnia_less_silica_eV": -1.992, "slab_gap_eV": 2.826, "highest_filled_state_shares": {"Si": 0.01, "O": 0.95, "Hf": 0.02, "Ti": 0.01, "Sn": 0.02}, "lowest_empty_state_shares": {"Si": 0.0, "O": 0.17, "Hf": 0.02, "Ti": 0.8, "Sn": 0.0}, "threshold_shift_V": 0.587, "largest_force_left_eV_per_angstrom": 0.052, "dopants": {"Sn": {"effective_coordination_number": 5.3, "oxygen_bond_angstrom": 2.071, "share_of_its_oxygens_on_Si": 0.25, "share_of_its_oxygens_on_Hf": 0.67}, "Ti": {"effective_coordination_number": 3.94, "oxygen_bond_angstrom": 1.859, "share_of_its_oxygens_on_Si": 0.21, "share_of_its_oxygens_on_Hf": 0.42}}, "Si_O_Si_bridges": 45, "oxygens_on_one_Si": 7, "O_O_bonds": 0}, "structure_from_the_learned_potentials": {"cell_angstrom": [10.5, 10.5, 29.0], "elements": "Si O Si O O Si Si O Si O O O O Si O Si O O O O Si O Si O O Si Si Si O O O O Si O O Si O O O Si O O O Si O Si O O O O O O O Si Si O O O O O O O Si Si Si O Si O O Si O O O Hf O O O Hf Hf O Hf O O O O O O O O O O Hf O O O Hf O O O Hf O O O O O Hf O O O Hf O Hf O Hf Hf O Hf O O O O O Hf Hf O Hf Hf O O O Hf O Hf Hf O O Hf O O O Hf O Hf Hf O O O Ti O O Ti Sn Ti O Ti O O O O O O O Sn O Ti O O Ti", "tags": "000011000110111111111010000111101010110101001101010011001110000000001100122111212212122122211111112122112221221221221211122211112212211221222111111111111111111111111111", "positions_angstrom": [[4.75, 7.036, 8.685], [2.42, 5.132, 5.939], [0.911, 1.338, 6.204], [9.968, 1.146, 5.435], [6.837, 0.523, 12.719], [7.377, 5.72, 9.347], [4.015, 5.354, 6.317], [6.361, 6.863, 8.895], [9.177, 10.267, 5.868], [8.57, 7.336, 13.021], [4.394, 1.26, 11.594], [8.077, 5.046, 8.038], [0.76, 6.866, 17.78], [3.534, 0.366, 10.545], [6.432, 4.648, 10.121], [6.862, 0.551, 14.455], [2.873, 4.993, 10.202], [4.353, 4.181, 16.393], [4.31, 0.661, 9.131], [0.222, 8.846, 9.943], [1.484, 4.732, 9.41], [4.184, 5.686, 7.926], [3.272, 7.933, 10.831], [8.884, 2.545, 8.15], [4.571, 6.675, 5.529], [6.017, 2.934, 6.292], [1.333, 4.062, 6.533], [6.033, 1.39, 11.641], [5.844, 9.728, 14.629], [7.461, 4.999, 12.509], [3.664, 9.401, 11.28], [9.097, 10.41, 7.508], [0.573, 3.966, 12.09], [2.568, 8.235, 5.548], [1.898, 0.487, 10.449], [8.727, 3.839, 7.177], [10.429, 10.397, 12.24], [6.64, 1.162, 10.089], [7.56, 3.459, 6.087], [8.675, 6.026, 12.068], [10.188, 4.301, 6.54], [6.272, 2.919, 12.017], [1.618, 2.688, 5.698], [0.97, 7.788, 8.901], [0.727, 6.169, 9.083], [0.388, 10.333, 10.687], [4.386, 8.223, 7.625], [10.023, 5.184, 12.376], [6.209, 0.022, 7.544], [9.803, 0.787, 9.933], [0.701, 8.116, 7.366], [10.209, 9.089, 5.348], [0.584, 3.852, 10.443], [3.13, 5.334, 11.775], [6.171, 10.5, 5.914], [0.667, 1.459, 7.804], [8.449, 6.275, 10.465], [4.675, 5.031, 12.139], [4.565, 7.184, 10.274], [5.818, 1.536, 5.453], [7.659, 10.104, 5.338], [1.819, 3.884, 8.054], [4.148, 8.184, 6.002], [5.887, 1.155, 8.654], [1.2, 8.951, 6.062], [4.926, 4.071, 5.899], [9.696, 1.158, 8.394], [5.078, 9.391, 5.413], [2.046, 4.472, 12.612], [6.125, 4.452, 11.69], [1.77, 10.483, 6.074], [5.759, 2.565, 7.863], [3.682, 9.39, 18.082], [4.238, 2.483, 23.238], [0.238, 9.486, 21.649], [6.366, 5.924, 17.979], [3.701, 2.479, 18.081], [5.176, 9.431, 19.596], [6.904, 7.733, 22.135], [4.015, 7.712, 19.877], [4.24, 5.982, 23.237], [3.095, 0.734, 23.659], [6.609, 0.606, 19.919], [5.537, 7.731, 23.607], [1.128, 4.719, 16.549], [0.24, 5.985, 21.649], [5.488, 9.485, 21.651], [1.099, 9.684, 17.831], [0.285, 4.233, 23.604], [8.014, 2.483, 21.846], [8.016, 5.983, 21.844], [2.543, 4.14, 17.993], [6.578, 7.737, 19.927], [9.221, 7.704, 19.649], [6.574, 4.217, 19.998], [5.044, 5.967, 19.585], [4.014, 0.716, 16.433], [8.87, 9.483, 17.926], [8.344, 4.233, 23.657], [10.384, 6.033, 19.502], [5.485, 2.484, 21.651], [3.096, 7.734, 23.659], [1.253, 2.337, 18.012], [1.325, 7.806, 20.012], [0.235, 2.482, 21.646], [9.49, 2.482, 23.234], [3.094, 4.234, 23.662], [6.247, 5.271, 14.563], [5.536, 4.232, 23.607], [9.492, 9.482, 23.237], [4.034, 0.7, 19.809], [9.489, 5.982, 23.234], [0.288, 0.734, 23.606], [7.762, 4.142, 18.324], [1.653, 4.233, 22.133], [2.766, 9.484, 21.847], [2.623, 0.766, 18.311], [5.488, 5.982, 21.65], [2.474, 8.018, 9.41], [9.007, 5.818, 17.75], [1.344, 4.416, 19.701], [8.346, 0.735, 23.662], [4.24, 9.483, 23.236], [6.903, 0.733, 22.136], [4.798, 7.299, 16.113], [10.326, 9.51, 19.516], [7.719, 7.767, 18.125], [6.288, 2.44, 18.117], [2.763, 2.484, 21.848], [2.767, 5.982, 21.847], [5.048, 2.505, 19.674], [5.536, 0.735, 23.608], [1.652, 0.732, 22.132], [2.514, 7.755, 18.37], [0.517, 0.308, 14.995], [8.015, 9.484, 21.853], [1.655, 7.733, 22.133], [9.317, 0.717, 19.731], [8.346, 7.73, 23.661], [0.287, 7.734, 23.605], [6.902, 4.233, 22.133], [9.312, 4.267, 19.733], [7.748, 0.708, 18.134], [10.393, 2.464, 19.475], [8.876, 2.447, 18.031], [7.139, 3.909, 16.347], [7.08, 0.83, 16.231], [8.533, 8.278, 14.614], [8.599, 2.295, 14.209], [9.187, 5.024, 15.084], [0.892, 9.303, 15.927], [4.683, 9.295, 16.133], [7.759, 3.966, 14.624], [3.413, 6.009, 18.128], [10.326, 5.876, 16.275], [2.548, 8.76, 15.831], [7.669, 7.642, 16.029], [2.726, 6.929, 11.98], [5.979, 2.072, 14.474], [10.284, 7.836, 15.374], [0.272, 2.552, 12.802], [6.247, 9.303, 17.853], [5.291, 2.325, 16.296], [1.36, 0.651, 19.985], [9.965, 1.092, 13.636], [4.015, 4.236, 19.775], [8.423, 10.128, 14.387], [5.544, 5.65, 16.104]]}, "structure_after_r2SCAN": {"cell_angstrom": [10.5, 10.5, 29.0], "elements": "Si O Si O O Si Si O Si O O O O Si O Si O O O O Si O Si O O Si Si Si O O O O Si O O Si O O O Si O O O Si O Si O O O O O O O Si Si O O O O O O O Si Si Si O Si O O Si O O O Hf O O O Hf Hf O Hf O O O O O O O O O O Hf O O O Hf O O O Hf O O O O O Hf O O O Hf O Hf O Hf Hf O Hf O O O O O Hf Hf O Hf Hf O O O Hf O Hf Hf O O Hf O O O Hf O Hf Hf O O O Ti O O Ti Sn Ti O Ti O O O O O O O Sn O Ti O O Ti", "tags": "000011000110111111111010000111101010110101001101010011001110000000001100122111212212122122211111112122112221221221221211122211112212211221222111111111111111111111111111", "positions_angstrom": [[4.75, 7.036, 8.685], [2.42, 5.132, 5.939], [0.911, 1.338, 6.204], [9.968, 1.146, 5.435], [6.783, 0.365, 12.576], [7.36, 5.7, 9.32], [4.015, 5.354, 6.317], [6.361, 6.863, 8.895], [9.177, 10.267, 5.868], [8.533, 7.313, 12.868], [4.37, 1.312, 11.555], [8.077, 5.046, 8.038], [0.525, 6.553, 17.558], [3.523, 0.367, 10.53], [6.433, 4.6, 10.085], [6.725, 0.291, 14.292], [2.839, 5.021, 10.174], [4.099, 3.895, 16.155], [4.318, 0.632, 9.126], [0.202, 8.841, 9.92], [1.457, 4.736, 9.391], [4.184, 5.686, 7.926], [3.28, 7.938, 10.846], [8.884, 2.545, 8.15], [4.571, 6.675, 5.529], [6.017, 2.934, 6.292], [1.333, 4.062, 6.533], [6.01, 1.377, 11.612], [5.786, 9.398, 14.424], [7.464, 4.982, 12.436], [3.657, 9.414, 11.297], [9.097, 10.41, 7.508], [0.568, 3.93, 12.052], [2.568, 8.235, 5.548], [1.887, 0.473, 10.433], [8.727, 3.839, 7.177], [10.413, 10.341, 12.205], [6.641, 1.209, 10.076], [7.56, 3.459, 6.087], [8.691, 5.976, 11.982], [10.188, 4.301, 6.54], [6.335, 2.893, 12.072], [1.618, 2.688, 5.698], [0.97, 7.788, 8.901], [0.707, 6.172, 9.074], [0.38, 10.32, 10.653], [4.386, 8.223, 7.625], [10.051, 5.182, 12.33], [6.209, 0.022, 7.544], [9.795, 0.793, 9.935], [0.701, 8.116, 7.366], [10.209, 9.089, 5.348], [0.575, 3.82, 10.411], [3.11, 5.318, 11.741], [6.171, 10.5, 5.914], [0.667, 1.459, 7.804], [8.469, 6.234, 10.398], [4.651, 4.961, 12.035], [4.569, 7.202, 10.272], [5.818, 1.536, 5.453], [7.659, 10.104, 5.338], [1.819, 3.884, 8.054], [4.148, 8.184, 6.002], [5.887, 1.155, 8.654], [1.2, 8.951, 6.062], [4.926, 4.071, 5.899], [9.696, 1.158, 8.394], [5.078, 9.391, 5.413], [2.044, 4.426, 12.576], [6.117, 4.412, 11.648], [1.77, 10.483, 6.074], [5.759, 2.565, 7.863], [3.434, 9.07, 17.806], [3.936, 2.186, 22.969], [-0.065, 9.19, 21.381], [6.11, 5.654, 17.731], [3.443, 2.184, 17.794], [4.909, 9.133, 19.323], [6.602, 7.436, 21.866], [3.739, 7.42, 19.641], [3.938, 5.685, 22.968], [2.792, 0.437, 23.391], [6.326, 0.323, 19.662], [5.234, 7.434, 23.338], [0.87, 4.438, 16.272], [-0.062, 5.688, 21.38], [5.186, 9.189, 21.382], [0.884, 9.344, 17.524], [-0.017, 3.936, 23.335], [7.712, 2.186, 21.577], [7.714, 5.686, 21.575], [2.285, 3.847, 17.726], [6.297, 7.452, 19.67], [8.958, 7.412, 19.396], [6.283, 3.93, 19.733], [4.771, 5.673, 19.315], [3.854, 0.412, 16.212], [8.615, 9.203, 17.696], [8.042, 3.936, 23.388], [10.108, 5.733, 19.251], [5.183, 2.187, 21.382], [2.794, 7.437, 23.39], [1.006, 2.046, 17.758], [1.047, 7.524, 19.763], [-0.068, 2.185, 21.378], [9.187, 2.185, 22.965], [2.791, 3.937, 23.393], [5.953, 4.94, 14.289], [5.233, 3.935, 23.338], [9.19, 9.185, 22.969], [3.765, 0.405, 19.522], [9.187, 5.685, 22.966], [-0.014, 0.437, 23.338], [7.508, 3.873, 18.067], [1.35, 3.936, 21.865], [2.464, 9.187, 21.578], [2.38, 0.463, 18.028], [5.186, 5.686, 21.381], [2.466, 8.019, 9.435], [8.768, 5.533, 17.514], [1.065, 4.112, 19.442], [8.044, 0.438, 23.393], [3.938, 9.186, 22.967], [6.6, 0.436, 21.867], [4.577, 7.005, 15.825], [10.072, 9.217, 19.231], [7.472, 7.473, 17.874], [6.036, 2.175, 17.855], [2.461, 2.187, 21.58], [2.465, 5.685, 21.578], [4.776, 2.217, 19.4], [5.234, 0.438, 23.34], [1.35, 0.436, 21.863], [2.261, 7.46, 18.157], [0.405, 0.271, 14.903], [7.712, 9.187, 21.584], [1.352, 7.436, 21.864], [9.061, 0.434, 19.472], [8.043, 7.434, 23.392], [-0.015, 7.438, 23.336], [6.6, 3.936, 21.864], [9.028, 3.981, 19.499], [7.512, 0.432, 17.916], [10.134, 2.19, 19.206], [8.626, 2.179, 17.784], [6.897, 3.69, 16.097], [6.907, 0.582, 16.02], [8.368, 8.146, 14.478], [8.444, 2.158, 14.043], [8.94, 4.862, 14.865], [0.766, 9.137, 15.601], [4.5, 8.999, 15.85], [7.559, 3.779, 14.366], [3.163, 5.726, 17.861], [10.114, 5.653, 16.043], [2.417, 8.631, 15.408], [7.49, 7.358, 15.818], [2.749, 6.915, 11.993], [5.729, 1.727, 14.267], [10.116, 7.678, 15.19], [0.215, 2.533, 12.774], [5.992, 9.008, 17.582], [5.049, 2.06, 16.05], [1.096, 0.33, 19.697], [9.885, 1.04, 13.543], [3.73, 3.937, 19.491], [8.331, 9.981, 14.263], [5.302, 5.342, 15.848]]}, "run_times": ["melt and quench of 2 cells with the learned potential PET-MAD, 64 runs (168 atoms): 2,200 to 5,316 s each on 4 vCPUs (AMD EPYC, Intel Xeon).", "r²SCAN relaxation, 128 runs (168 atoms): 105 to 1,274 s each on 16 vCPUs (AMD EPYC, Intel Xeon).", "HSE06 single point, 4 runs (168 atoms): 670 to 1,073 s each on 16 vCPUs (AMD EPYC, Intel Xeon)."]}